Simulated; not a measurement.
{"formula": "C5H9ClN6O2", "space_group": "P2_1", "property": "effective masses", "method": {"name": "r²SCAN+rVV10 without spin–orbit coupling or phonons, as the bare bands' conductivity masses, averaged over each edge's carriers at 300 K", "program": "The DFT code and BoltzTraP2 26.3.1"}, "notes": ["A carrier's mass is the harmonic mean over directions.", "The distance to the next band is the least at one k-point, among the states within 0.1 eV of the edge.", "Coordinates of k are in the reciprocal axes of the conventional cell.", "The remaining notes are on the crystal's structure and ground state.", "In a crystal of molecules, the gap in r²SCAN+rVV10 was typically 35 to 45% narrower than by G₀W₀ in our tests."], "values": {"electron_mass_mₑ": 5.6, "electron_masses_by_direction_mₑ": {"at 18° from [10−1]": 2.4, "along [101]": 14, "along b": 20}, "electron_density_of_states_mass_mₑ": 6.7, "effective_density_of_conduction_states_at_300_K_per_cm3": 4.3e+20, "conduction_bottom_at": "zone-boundary point k = (0, 0, 0.5)", "distance_to_the_next_conduction_band_eV": 0.0, "hole_mass_mₑ": 3.4, "hole_masses_by_direction_mₑ": {"at 8° from a": 1.3, "at 8° from the normal to the ab plane": 12, "along b": 43}, "hole_density_of_states_mass_mₑ": 5.6, "effective_density_of_valence_states_at_300_K_per_cm3": 3.3e+20, "valence_top_at": "Γ", "distance_to_the_next_valence_band_eV": 0.0}, "structure": {"cell": {"a": 5.772, "b": 11.141, "c": 7.783, "beta": 113.3}, "sites": [["C", "2a", 0.0448, 0, 0.4393], ["C", "2a", 0.105, 0.1864, 0.7864], ["C", "2a", 0.201, 0.1082, 0.5095], ["C", "2a", 0.2256, 0.1899, 0.6561], ["C", "2a", 0.3086, 0.5111, 0.0974], ["H", "2a", 0.0691, 0.9666, 0.3158], ["H", "2a", 0.0986, 0.93, 0.5464], ["H", "2a", 0.1492, 0.2584, 0.8897], ["H", "2a", 0.1534, 0.5211, 0.5962], ["H", "2a", 0.1276, 0.6718, 0.0042], ["H", "2a", 0.2144, 0.4032, 0.2668], ["H", "2a", 0.4101, 0.5966, 0.907], ["H", "2a", 0.4714, 0.3548, 0.2155], ["H", "2a", 0.4475, 0.9558, 0.0148], ["O", "2a", 0.3976, 0.1178, 0.2968], ["O", "2a", 0.4726, 0.2583, 0.5327], ["N", "2a", 0.0424, 0.5985, 0.2205], ["N", "2a", 0.1453, 0.5993, 0.0928], ["N", "2a", 0.3498, 0.1483, 0.43], ["N", "2a", 0.3436, 0.419, 0.2116], ["N", "2a", 0.3856, 0.2769, 0.6673], ["N", "2a", 0.4302, 0.5214, 0.985], ["Cl", "2a", 0.1888, 0.7932, 0.8293]], "relaxed_in": "r²SCAN+rVV10", "starting_structure": "a measured one from the Crystallography Open Database"}, "ground_state": {"method": "r²SCAN+rVV10", "program": "dft", "energy_above_hull_meV_per_atom": 369, "magnetic_order": "none"}, "notes_on_the_results": {"on_the_method": {"known_error": "We have no test on crystals of molecules or on bands as narrow as its electrons' and holes', whose masses depend strongly on the functional, and whose real carriers often hop as small polarons."}}, "run_times": {"this_property": ["r²SCAN+rVV10 single point with band energies, 5 runs (46 atoms, 24 k-points): from 19 s (bands at 42 k-points) to 59 s (bands at 320 k-points) on 16 vCPUs (AMD EPYC), summing to 3.5 min.", "BoltzTraP2, band interpolation and Boltzmann transport (46 atoms, 6 bands, 479 irreducible k-points): 3 s on 4 vCPUs (AMD EPYC).", "Together these used 57 vCPU-minutes."]}}